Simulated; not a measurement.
{"formula": "Ce3Ni2B2N3", "space_group": "I4/mmm", "property": "surface energy and work function", "of": {"face": "(1 0 1)", "terminations": ["N, with Ce at 0.45 Å and Ni at 0.88 Å beneath it as cut", "Ce, with Ni at 0.43 Å beneath it as cut"]}, "method": {"name": "r²SCAN on a slab", "program": "dft", "known_error": "In our r²SCAN tests on four faces of Fe and Ni, work functions were 0.25 to 1.0 eV too low, and Fe's mean surface energy matched measurement; other magnets' are untested."}, "notes": ["The slab was started in the crystal's magnetic order, and no other was tried at the face.", "Its f electrons can settle in other orbitals than the crystal's, which isn't checked directly. In our tests that moved a metal's surface energy by about 0.1 J/m², and made an oxide's far too high.", "The surface stress is rough: in our test on one face of a metal, it went from 0.8 to 1.9 N/m with the mesh and the thickness.", "The moments are sizes, for each element's outermost atoms, however deep those lie. Each is within a sphere whose radius is about 0.4 of its atom's shortest bond, so a change in that bond at the face changes the value by that alone.", "The cut breaks 19.0 Ce–Ce (3.58 to 3.62 Å), 19.0 Ce–N (2.53 to 2.58 Å), 5.4 Ce–Ni (3.06 Å), 5.4 Ni–B (2.14 Å) and 5.4 Ni–Ni (2.53 Å) bonds per nm², besides 10.9 Ce–B (2.85 Å) contacts, for the two new faces together.", "The slab's two sides differ, so its energy and stress are their means, and any pair of numbers is in the order of the terminations.", "The slab is bare and stoichiometric. A learned potential (PET-OMat) chose its cut and starting positions, from which r²SCAN relaxed it, with its middle held. A reconstruction may have been missed, and no other thickness was tried.", "The remaining notes are on the crystal's structure and ground state.", "r²SCAN leaves the 4f electron of trivalent Ce at the Fermi level, which can make an insulator a metal. A partly filled 4f shell has several states in r²SCAN, and a calculation can end in one that is up to 0.1 eV per atom above the lowest.", "r²SCAN can give a metal moments that are too large, or that the real one lacks, and can choose the wrong order."], "caution": "Some of these results are doubtful; see the notes after them.", "structure": {"cell": {"a": 3.577, "c": 20.243}, "sites": [["Ce", "2a", 0, 0, 0], ["Ce", "4e", 0, 0, 0.3724], ["Ni", "4d", 0, 0.5, 0.25], ["B", "4e", 0, 0, 0.1923], ["N", "2b", 0, 0, 0.5], ["N", "4e", 0, 0, 0.1198]], "relaxed_in": "r²SCAN", "starting_structure": "a calculated one from the Materials Project", "slab": {"atoms": 30, "thickness_A": 10.6, "surface_cell": {"a": 3.58, "b": 10.43, "gamma": 99.9}}}, "values": {"mean_surface_energy_J_per_m2": 1.94, "work_function_eV": [3.16, 3.01], "mean_tensile_surface_stress_averaged_over_directions_N_per_m": 0.2, "outer_atoms_move_out_from_slab_middle_A": [{"N": -0.45}, {"Ce": -0.03}], "moment_within_spheres_of_topmost_atoms_μB": [{"Ce": 0.62}, {"Ce": 0.96}], "their_moment_within_spheres_in_the_crystal_μB": [{"Ce": 0.51}, {"Ce": 0.51}]}, "ground_state": {"method": "r²SCAN", "program": "dft", "energy_above_hull_meV_per_atom": 0, "magnetic_order": "ferromagnetic", "kind_of_order_is_decided_in_this_method": false}, "notes_on_the_results": {"notes": ["Those differ slightly, which adds to the error of any difference between the runs, and can by itself fail a check.", "The final run, on a finer mesh than the relaxation's, leaves forces of up to 0.08 eV/Å, so the moves are rough.", "Another cut of this face gives 1.89 J/m².", "The remaining notes are on the crystal's structure and ground state.", "The magnetic order is undecided, since the lowest states are too close to rank with confidence."]}, "run_times": {"this_property": ["The learned potential PET-OMat, first guess at the structure, which DFT may not use (10 atoms): 7 s on 4 vCPUs (Intel Xeon).", "The learned potential PET-OMat, screening and relaxations of candidate slabs, 4 runs: from 65 s (at most 96 atoms, 1 face) to 3.2 min (at most 96 atoms, 12 faces) on 16 vCPUs (AMD EPYC), summing to 7.2 min.", "r²SCAN relaxation in a fixed cell, 4 runs (spin-polarised, cell with vacuum): from 43 s (20 atoms, 121 k-points, 4 steps) to 15 min (40 atoms, 44 k-points, 7 steps) on 16 vCPUs (Intel Xeon), summing to 37 min.", "r²SCAN single point, 8 runs (spin-polarised): from 73 s (20 atoms, 256 k-points, cell with vacuum) to 8.8 min (60 atoms, 48 k-points, cell with vacuum) on 16 vCPUs (Intel Xeon), summing to 37 min.", "r²SCAN relaxation in a fixed cell, with its SCF unconverged (80 atoms, 22 k-points, spin-polarised, cell with vacuum): 2.7 h on 16 vCPUs (Intel Xeon).", "r²SCAN relaxation in a fixed cell, out of memory (80 atoms, 22 k-points, spin-polarised, cell with vacuum): 3 s on 32 vCPUs (Intel Xeon).", "r²SCAN relaxation in a fixed cell (80 atoms, 22 k-points, spin-polarised, cell with vacuum, 9 steps): 6.0 h on 16 vCPUs (Intel Xeon).", "r²SCAN single point, with its SCF unconverged, 2 runs (80 atoms, 48 k-points, spin-polarised, cell with vacuum): 80 min to 1.8 h each on 32 vCPUs (Intel Xeon).", "r²SCAN single point, out of memory (80 atoms, 48 k-points, spin-polarised, cell with vacuum): 3 s on 32 vCPUs (Intel Xeon).", "Together these used 260 vCPU-hours.", "These runs were for 5 cuts of its faces together."]}}